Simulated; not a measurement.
{"formula": "CsYCoS3", "space_group": "Cmcm", "property": "Bader charges", "method": {"name": "r²SCAN+rVV10, with Bader's analysis of the density", "program": "our DFT code", "known_error": "In our tests on over 100 crystals, our DFT code's and VASP's mean charges of an element differed by 0.01 e in the median, and by about 0.3 e at most, in perchlorates, where our DFT code's match a calculation with all the electrons."}, "notes": ["A Bader charge is not an oxidation state: in a salt it's usually smaller, and in an alloy it also counts how the atoms share the space.", "Our own script averages the atoms' charges, and gives any maximum of the density on a bond between two like atoms of a non-metal or metalloid to those atoms.", "The remaining notes are on the crystal's structure and ground state.", "Without a U, the gap in r²SCAN+rVV10 of a compound with moments on an open d shell can be several times too narrow.", "r²SCAN+rVV10 can choose the wrong magnetic order, or give one to a crystal that really has none."], "structure": {"cell": {"a": 3.955, "b": 15.238, "c": 10.478}, "sites": [["Cs", "4c", 0, 0.2617, 0.25], ["Y", "4a", 0, 0, 0], ["Co", "4c", 0, 0.5358, 0.25], ["S", "4c", 0, 0.951, 0.25], ["S", "8f", 0, 0.385, 0.5655]], "relaxed_in": "r²SCAN+rVV10", "starting_structure": "a calculated one from the Alexandria database"}, "values": {"mean_charges_e": {"Cs": 0.82, "Y": 2.01, "Co": 0.83, "S": -1.22}, "mean_basin_volumes_Å3": {"Cs": 36.4, "Y": 14.1, "Co": 12.8, "S": 31.5}}, "ground_state": {"method": "r²SCAN+rVV10", "program": "our DFT code", "energy_above_hull_meV_per_atom": 0, "magnetic_order": "antiferromagnetic"}, "run_times": {"this_property": ["Our DFT code, r²SCAN+rVV10 single point with Bader charges (24 atoms, 60 k-points, spin-polarised): 70 s on 16 vCPUs (Intel Xeon)."]}}